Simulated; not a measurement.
{"formula": "Li2Ta2O3F6", "space_group": "P3_121", "property": "elastic stiffness", "method": {"name": "r²SCAN, from the stresses under strains of about 1% with the atoms relaxed, at 0 K", "program": "dft", "known_error": "In our tests of r²SCAN on semiconductors and insulators without moments, the bulk modulus was typically 6% from the measured one (167 crystals), and the shear modulus 4%, mostly too high (57)."}, "notes": ["The constants are the independent ones, in Voigt's notation, with x along a and y in the plane of a and b.", "The first three moduli are a polycrystal's, as Hill's means of Reuss's and Voigt's bounds, and they give the sound speeds and the Debye temperature. The hydrostatic bulk modulus is a single crystal's, in the limit of zero pressure. The minimum conductivity is Cahill's estimate of what vibrations alone would carry in the same solid fully disordered, at high temperature, and isn't the crystal's.", "An elastically stable crystal can still have unstable vibrations.", "The values leave out spin–orbit coupling.", "The remaining notes are on the crystal's structure and ground state.", "In a wide-gap oxide of Ti, V, Nb, Ta, Mo or W, the gap in r²SCAN is typically 0 to 15% below the measured edge of absorption, by our tests.", "With spin–orbit coupling a gap in r²SCAN is usually too narrow, so it needn't be nearer the real one than the gap without."], "caution": "The crystal's structure or ground state is in some doubt; see the notes after the results.", "structure": {"cell": {"a": 5.61, "c": 20.904}, "sites": [["Li", "6c", 0.0057, 0.4541, 0.5238], ["Ta", "6c", 0.1168, 0.332, 0.3796], ["O", "3a", 0.9133, 0, "1/3"], ["O", "6c", 0.0728, 0.5745, 0.9921], ["F", "6c", 0.1234, 0.8338, 0.2362], ["F", "6c", 0.1682, 0.3574, 0.8833], ["F", "6c", 0.2872, 0.6371, 0.4436]], "relaxed_in": "r²SCAN", "starting_structure": "a calculated one from the Materials Project"}, "values": {"bulk_modulus_GPa": 47.7, "shear_modulus_GPa": 17.6, "young_modulus_GPa": 47.1, "poisson_ratio": 0.34, "elastically_stable": true, "elastic_constants_GPa": {"C11": 87.5, "C12": 36.1, "C13": 28.1, "C33": 73.0, "C44": 10.4, "C14": -3.5}, "density_g_per_cm3": 4.7, "hydrostatic_bulk_modulus_GPa": 47.4, "bulk_modulus_bounds_GPa": [47.4, 48.1], "shear_modulus_bounds_GPa": [15.6, 19.7], "universal_anisotropy_index": 1.3, "bulk_over_shear_modulus": 2.71, "young_moduli_along_x_y_z_GPa": [66.2, 66.2, 60.2], "linear_compressibilities_along_x_y_z_per_TPa": [6.03, 6.03, 9.05], "longitudinal_sound_speed_km_per_s": 3.89, "transverse_sound_speed_km_per_s": 1.94, "mean_sound_speed_km_per_s": 2.17, "debye_temperature_K": 265, "minimum_lattice_thermal_conductivity_W_per_m_K": 0.72}, "ground_state": {"method": "r²SCAN", "program": "dft", "energy_above_hull_meV_per_atom": 0, "magnetic_order": "none"}, "notes_on_the_results": {"notes": ["The remaining notes are on the crystal's structure and ground state.", "The ground state's band edges weren't searched for again with spin–orbit coupling, so its gap with that may be too wide."]}, "run_times": {"this_property": ["r²SCAN relaxation in a fixed cell for the elastic constants, 5 runs (39 atoms, 36 k-points): from 12 s (2 steps) to 54 s (6 steps) on 16 vCPUs (AMD EPYC), summing to 3.6 min."]}}